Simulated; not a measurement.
{"material": "amorphous Al₀.₅Ta₀.₅O₁.₇₁N₀.₁₉ on monolayer MoSe₂", "family": "amorphous insulators on monolayer channels", "design": {"channel": "MoSe2", "host": "Ta", "guest": "Al", "share": 0.5, "nitrogen": 0.1}, "what": "one periodic stack of amorphous Al₀.₅Ta₀.₅O₁.₇₁N₀.₁₉ and monolayer MoSe₂, with two interfaces", "formula": "Al22Mo12Ta22H8N8O80Se24", "method": "A stack is periodic, with one perfect trigonal prismatic sheet of 12 formula units between the two faces of a film of the insulator. The film was melted and quenched alone by the learned potential PET-MAD, with every mass set to 25 u, and four hydrogens on each face, which extra anions balance (two H₂O in an oxide). Restraints kept it within 21 Å, the anions apart, and each hydrogen on an anion near its face. That potential, with D3's dispersion, laid the sheet on the film and set the stack's height. Then r²SCAN+rVV10 relaxed its atoms for up to about eight steps at Γ, and r²SCAN at one other k-point lined up the sheet and the film's middle by the potentials at their atoms. The insulator's edges are medians over 6 cells of the glass alone, which PET-MAD quenched and r²SCAN relaxed. They are from PBE0 with 1/ε∞ of exact exchange, in one snapshot of PET-MAD's zero-point and 300 K vibrations. The sheet is cut from the 2H crystal, as r²SCAN+rVV10 relaxes that. Its edges are the free sheet's in HSE06, each moved as spin–orbit coupling moves r²SCAN's. The code is our DFT code, but for the crystal, the spin–orbit shifts and the glass's ε∞, which are VASP's.", "check_against_measurements": {"summary": "This method failed its check, against 20 barriers for holes by photoemission on MoS₂ and WS₂ of one or more layers. A change of insulator was 1.31 eV off (root mean square), where 0.5 was allowed and predicting no change gives 1.28. The values were 1.0 eV off, and the worst, one each of TiO₂ and ZnO, 2.5 eV. Three changes of channel on silica were 0.95 eV off, against 0.57. Six conduction edges by internal photoemission were from 0.4 eV too low to 1.4 eV too high. These figures are from before hydrogen was tethered to the anions in the melt. The channel's gap, which the barrier for electrons subtracts, is unchecked, as are the density, the permittivity and the bonds.", "properties": {}}, "caveats": ["The barriers rest on the dipoles of the film's faces, which the potential and the assumed amount of hydrogen set, and the standard errors leave that out. The potential feels no long-range field, and nothing keeps a film unpolarised. So a stack's barriers are for the film's middle, between faces whose own can differ by 2 eV. An insulator that is grown on a sheet may meet it quite differently, and its screening of the sheet's gap isn't included.", "A stack has a gap if r²SCAN gives it over 0.3 eV at its one k-point. The others are averaged in, and the mean is unsound if they are the majority.", "By our own rule, a cell is partly crystallised if its cations' strongest Bragg peak is over half a perfect crystal's. Glassy ones have 0.15 to 0.4 of it, and some lie between.", "The hybrid's gaps of these glasses can miss those of real films by about 2 eV either way. Silica's is 9.9 eV against a measured 8.9 (Afanas'ev and Stesmans, 2000).", "The quick quench leaves defects in some films, such as molecules of water, or silicon with under four anions."], "this_stack": {"electron_barrier_ev": 1.705, "hole_barrier_ev": 1.85, "r2scan_gap_at_one_k_point_ev": 1.894}, "mean_of_all_stacks": {"electron_barrier_ev": 0.963, "hole_barrier_ev": 2.58, "percent_with_a_gap": 100.0}, "partly_crystallised": false, "strongest_bragg_peak_of_the_cations": 0.309, "closest_pair_across_without_hydrogen": {"atoms": "Se–O", "angstrom": 3.15}, "hydrogens_on_no_anion": 0, "oxygens_with_two_or_more_hydrogens": 1, "quench_ps": 14.4, "structure_from_learned_potential": {"lattice_angstrom": [[11.46, 0.0, 0.0], [-5.73, 9.924, 0.0], [0.0, 0.0, 27.626]], "sites_fractional": [["Mo", 0.1588, 0.6747, 0.0554], ["Se", 0.8248, 0.3421, 0.9949], ["Se", 0.8263, 0.3433, 0.1138], ["Mo", 0.3254, 0.0088, 0.0555], ["Se", 0.9933, 0.676, 0.9952], ["Se", 0.9915, 0.674, 0.1152], ["Mo", 0.1588, 0.1747, 0.055], ["Se", 0.8258, 0.8404, 0.9968], ["Se", 0.8251, 0.842, 0.1153], ["Mo", 0.3234, 0.5067, 0.0555], ["Se", 0.9914, 0.174, 0.9953], ["Se", 0.9922, 0.1757, 0.115], ["Mo", 0.4916, 0.8427, 0.0559], ["Se", 0.1587, 0.5085, 0.9949], ["Se", 0.1569, 0.5073, 0.1154], ["Mo", 0.4911, 0.3417, 0.0551], ["Se", 0.1593, 0.0078, 0.9954], ["Se", 0.1586, 0.0089, 0.1154], ["Mo", 0.6573, 0.6743, 0.0556], ["Se", 0.3247, 0.3416, 0.9951], ["Se", 0.3244, 0.3411, 0.1151], ["Mo", 0.8252, 0.0089, 0.0557], ["Se", 0.49, 0.6749, 0.9967], ["Se", 0.4909, 0.6746, 0.1154], ["Mo", 0.6581, 0.1758, 0.0553], ["Se", 0.3256, 0.8423, 0.9958], ["Se", 0.3245, 0.8416, 0.1154], ["Mo", 0.8249, 0.5095, 0.0547], ["Se", 0.4915, 0.175, 0.9953], ["Se", 0.4922, 0.176, 0.1153], ["Mo", 0.9935, 0.8418, 0.0558], ["Se", 0.6573, 0.5083, 0.995], ["Se", 0.6581, 0.5094, 0.1144], ["Mo", 0.9924, 0.3419, 0.0548], ["Se", 0.6576, 0.0087, 0.996], ["Se", 0.6594, 0.01, 0.1156], ["O", 0.4847, 0.66, 0.3435], ["Al", 0.2446, 0.406, 0.4496], ["N", 0.1223, 0.6441, 0.6231], ["O", 0.5102, 0.5239, 0.5691], ["Ta", 0.1528, 0.7824, 0.6695], ["Al", 0.4058, 0.1278, 0.6458], ["Ta", 0.5853, 0.5646, 0.3344], ["O", 0.6511, 0.9536, 0.5065], ["O", 0.8836, 0.7482, 0.2259], ["Al", 0.3317, 0.2459, 0.3795], ["O", 0.5059, 0.4128, 0.8403], ["Ta", 0.2713, 0.988, 0.5281], ["Ta", 0.4711, 0.8749, 0.4951], ["O", 0.0333, 0.7366, 0.819], ["N", 0.9274, 0.0314, 0.5628], ["O", 0.4445, 0.9069, 0.3452], ["N", 0.5147, 0.9425, 0.7778], ["Al", 0.1046, 0.7663, 0.4343], ["O", 0.7349, 0.2041, 0.7276], ["Al", 0.5582, 0.1692, 0.5493], ["Al", 0.9568, 0.0094, 0.7425], ["O", 0.1352, 0.7442, 0.7374], ["O", 0.2771, 0.0367, 0.79], ["O", 0.1449, 0.4227, 0.7807], ["O", 0.9298, 0.0872, 0.2828], ["O", 0.1055, 0.9056, 0.561], ["Ta", 0.4077, 0.7511, 0.7749], ["O", 0.8975, 0.5031, 0.5535], ["O", 0.7541, 0.5856, 0.6041], ["O", 0.2258, 0.6187, 0.3209], ["O", 0.4098, 0.0795, 0.5842], ["O", 0.239, 0.2791, 0.4162], ["O", 0.8699, 0.4872, 0.7591], ["O", 0.9544, 0.7517, 0.4181], ["O", 0.2037, 0.7713, 0.3818], ["O", 0.8937, 0.2636, 0.2103], ["Al", 0.8508, 0.172, 0.2646], ["O", 0.4187, 0.2956, 0.619], ["Ta", 0.7875, 0.5712, 0.2546], ["O", 0.3452, 0.1795, 0.6971], ["O", 0.439, 0.8234, 0.4313], ["Ta", 0.001, 0.455, 0.492], ["O", 0.3747, 0.7103, 0.71], ["O", 0.3071, 0.2722, 0.7801], ["O", 0.5919, 0.6572, 0.456], ["N", 0.964, 0.5694, 0.2629], ["Al", 0.876, 0.3924, 0.2354], ["Ta", 0.9036, 0.5706, 0.6171], ["N", 0.0741, 0.0729, 0.6422], ["O", 0.2846, 0.0791, 0.3698], ["O", 0.4082, 0.6936, 0.5213], ["Ta", 0.3796, 0.3361, 0.5547], ["O", 0.2986, 0.4754, 0.8696], ["O", 0.4751, 0.0473, 0.5016], ["Ta", 0.3614, 0.7009, 0.3746], ["Ta", 0.7251, 0.1606, 0.6471], ["O", 0.2075, 0.3034, 0.5752], ["O", 0.6366, 0.607, 0.2692], ["Al", 0.4556, 0.5351, 0.8455], ["Ta", 0.7098, 0.3686, 0.7189], ["O", 0.6645, 0.7543, 0.5477], ["O", 0.769, 0.5884, 0.4884], ["Al", 0.2142, 0.346, 0.7455], ["Ta", 0.7814, 0.7157, 0.444], ["O", 0.3647, 0.4413, 0.4976], ["O", 0.0843, 0.6251, 0.4671], ["Al", 0.1421, 0.4187, 0.8444], ["N", 0.3319, 0.4345, 0.6971], ["Al", 0.4017, 0.5993, 0.673], ["O", 0.3024, 0.1774, 0.8806], ["O", 0.3468, 0.6163, 0.6154], ["O", 0.0402, 0.2512, 0.8694], ["Al", 0.7023, 0.8578, 0.6706], ["O", 0.0292, 0.4881, 0.8487], ["Al", 0.7457, 0.4433, 0.5147], ["Ta", 0.2938, 0.9459, 0.3346], ["O", 0.816, 0.3645, 0.4787], ["O", 0.6571, 0.9792, 0.6519], ["Ta", 0.247, 0.6475, 0.5732], ["O", 0.4593, 0.3846, 0.3504], ["Ta", 0.8874, 0.097, 0.852], ["O", 0.2966, 0.9496, 0.6599], ["O", 0.7997, 0.9258, 0.7199], ["O", 0.9429, 0.5062, 0.3627], ["Al", 0.6523, 0.664, 0.6018], ["O", 0.7227, 0.4825, 0.3186], ["O", 0.5824, 0.3291, 0.5347], ["Ta", 0.0334, 0.1821, 0.6026], ["Al", 0.5144, 0.6175, 0.513], ["O", 0.5244, 0.1492, 0.8432], ["O", 0.2916, 0.5567, 0.4146], ["O", 0.6478, 0.2147, 0.357], ["O", 0.0693, 0.9439, 0.7398], ["O", 0.3085, 0.8287, 0.5442], ["O", 0.9172, 0.229, 0.6376], ["Al", 0.2216, 0.1169, 0.7425], ["Al", 0.7781, 0.9155, 0.5238], ["O", 0.7915, 0.9569, 0.8978], ["O", 0.5824, 0.203, 0.6643], ["N", 0.9864, 0.7624, 0.6478], ["O", 0.9308, 0.0132, 0.8065], ["O", 0.6031, 0.4381, 0.6986], ["O", 0.2438, 0.6907, 0.8064], ["O", 0.7965, 0.8284, 0.6259], ["Ta", 0.9814, 0.9123, 0.6079], ["Al", 0.5677, 0.0751, 0.3208], ["Ta", 0.6187, 0.1239, 0.7895], ["Ta", 0.0425, 0.5898, 0.7956], ["O", 0.306, 0.1673, 0.5192], ["Al", 0.1367, 0.8729, 0.7793], ["Al", 0.4273, 0.3555, 0.6813], ["O", 0.6746, 0.0453, 0.2806], ["O", 0.2123, 0.911, 0.4677], ["O", 0.1177, 0.4834, 0.5476], ["O", 0.6919, 0.175, 0.582], ["Ta", 0.0706, 0.6346, 0.3211], ["N", 0.7372, 0.4209, 0.2132], ["O", 0.8311, 0.4222, 0.6599], ["O", 0.5759, 0.6869, 0.658], ["O", 0.8441, 0.3088, 0.2935], ["Ta", 0.4145, 0.2292, 0.825], ["O", 0.1358, 0.8274, 0.301], ["O", 0.4893, 0.6588, 0.8009], ["O", 0.5871, 0.6589, 0.8894], ["O", 0.5702, 0.2634, 0.7667], ["O", 0.7729, 0.1515, 0.8269], ["O", 0.7207, 0.6745, 0.375], ["O", 0.8462, 0.8827, 0.4726], ["O", 0.095, 0.1734, 0.7335], ["O", 0.0761, 0.3645, 0.4629], ["O", 0.4216, 0.0625, 0.2909], ["Al", 0.7817, 0.3702, 0.3405], ["H", 0.6568, 0.9538, 0.2789], ["H", 0.0001, 0.0875, 0.2641], ["H", 0.6504, 0.3527, 0.1972], ["H", 0.9799, 0.7895, 0.2233], ["H", 0.6449, 0.752, 0.8795], ["H", 0.8138, 0.9359, 0.9294], ["H", 0.5562, 0.6614, 0.9223], ["H", 0.2734, 0.2373, 0.8934]]}, "structure_after_r2scan": {"lattice_angstrom": [[11.46, 0.0, 0.0], [-5.73, 9.924, 0.0], [0.0, 0.0, 27.626]], "sites_fractional": [["Mo", 0.1104, 0.6401, 0.0528], ["Se", 0.7768, 0.3074, 0.9921], ["Se", 0.7766, 0.3073, 0.112], ["Mo", 0.2768, 0.9742, 0.053], ["Se", 0.9445, 0.6413, 0.9927], ["Se", 0.9434, 0.6389, 0.1132], ["Mo", 0.1098, 0.1399, 0.0532], ["Se", 0.7781, 0.8065, 0.9946], ["Se", 0.7767, 0.807, 0.1136], ["Mo", 0.2753, 0.4731, 0.053], ["Se", 0.9437, 0.1409, 0.9933], ["Se", 0.9437, 0.1416, 0.1135], ["Mo", 0.4436, 0.8084, 0.0534], ["Se", 0.11, 0.4738, 0.9924], ["Se", 0.1092, 0.4733, 0.1133], ["Mo", 0.4431, 0.3071, 0.0525], ["Se", 0.11, 0.9736, 0.9929], ["Se", 0.1107, 0.9741, 0.1137], ["Mo", 0.6093, 0.6398, 0.0533], ["Se", 0.2756, 0.3067, 0.9928], ["Se", 0.2767, 0.3071, 0.1131], ["Mo", 0.7767, 0.9745, 0.0536], ["Se", 0.4422, 0.6409, 0.9938], ["Se", 0.4426, 0.6403, 0.1133], ["Mo", 0.6099, 0.1407, 0.0525], ["Se", 0.2771, 0.8078, 0.9928], ["Se", 0.2763, 0.8073, 0.1133], ["Mo", 0.7765, 0.4741, 0.0524], ["Se", 0.443, 0.1404, 0.9923], ["Se", 0.444, 0.1413, 0.1129], ["Mo", 0.945, 0.8071, 0.0537], ["Se", 0.6093, 0.4739, 0.9924], ["Se", 0.6096, 0.4735, 0.1127], ["Mo", 0.9435, 0.3077, 0.0528], ["Se", 0.6101, 0.9738, 0.9929], ["Se", 0.6103, 0.9753, 0.1135], ["O", 0.4973, 0.6686, 0.345], ["Al", 0.2561, 0.414, 0.4509], ["N", 0.1346, 0.6541, 0.6228], ["O", 0.5248, 0.5334, 0.5697], ["Ta", 0.1676, 0.7917, 0.6704], ["Al", 0.42, 0.1374, 0.6464], ["Ta", 0.6, 0.5745, 0.336], ["O", 0.6645, 0.9629, 0.5082], ["O", 0.8926, 0.7605, 0.2243], ["Al", 0.3479, 0.2565, 0.3822], ["O", 0.5199, 0.4224, 0.8408], ["Ta", 0.286, 0.9978, 0.5284], ["Ta", 0.4846, 0.8837, 0.4961], ["O", 0.0482, 0.7466, 0.8205], ["N", 0.9417, 0.0401, 0.5637], ["O", 0.4568, 0.915, 0.3465], ["N", 0.5275, 0.9481, 0.7783], ["Al", 0.1183, 0.7721, 0.4361], ["O", 0.7468, 0.2118, 0.7275], ["Al", 0.572, 0.1783, 0.5498], ["Al", 0.971, 0.0192, 0.7428], ["O", 0.1457, 0.7507, 0.7382], ["O", 0.2911, 0.0449, 0.79], ["O", 0.1567, 0.4274, 0.7818], ["O", 0.9391, 0.0987, 0.279], ["O", 0.1215, 0.9161, 0.5622], ["Ta", 0.4193, 0.7566, 0.7745], ["O", 0.9116, 0.5091, 0.5543], ["O", 0.7696, 0.5953, 0.6037], ["O", 0.2361, 0.6266, 0.3219], ["O", 0.4235, 0.0893, 0.585], ["O", 0.2508, 0.2871, 0.4175], ["O", 0.8828, 0.4958, 0.7601], ["O", 0.9688, 0.7579, 0.4189], ["O", 0.2189, 0.778, 0.3845], ["O", 0.9064, 0.2813, 0.2091], ["Al", 0.8603, 0.1849, 0.2625], ["O", 0.4338, 0.3063, 0.6196], ["Ta", 0.8007, 0.5866, 0.2551], ["O", 0.3593, 0.1894, 0.6974], ["O", 0.4549, 0.8311, 0.4323], ["Ta", 0.0121, 0.4612, 0.4936], ["O", 0.3844, 0.7196, 0.7093], ["O", 0.3213, 0.2807, 0.7803], ["O", 0.6063, 0.6614, 0.4569], ["N", 0.9759, 0.5821, 0.2647], ["Al", 0.8893, 0.4083, 0.2356], ["Ta", 0.9186, 0.5797, 0.6178], ["N", 0.0871, 0.0813, 0.6423], ["O", 0.3027, 0.0902, 0.3733], ["O", 0.4219, 0.7021, 0.5221], ["Ta", 0.3938, 0.3449, 0.5551], ["O", 0.3105, 0.4825, 0.8697], ["O", 0.4888, 0.0574, 0.5021], ["Ta", 0.3726, 0.7084, 0.3757], ["Ta", 0.7377, 0.1685, 0.6482], ["O", 0.2212, 0.3092, 0.5759], ["O", 0.6501, 0.619, 0.2707], ["Al", 0.4677, 0.5434, 0.8453], ["Ta", 0.723, 0.3783, 0.7198], ["O", 0.6793, 0.7631, 0.548], ["O", 0.788, 0.6006, 0.4906], ["Al", 0.2281, 0.3544, 0.746], ["Ta", 0.7964, 0.7247, 0.4451], ["O", 0.3777, 0.4506, 0.4987], ["O", 0.099, 0.6328, 0.4696], ["Al", 0.152, 0.4232, 0.8455], ["N", 0.345, 0.4436, 0.6975], ["Al", 0.4137, 0.6084, 0.6732], ["O", 0.3139, 0.1871, 0.8806], ["O", 0.3566, 0.6217, 0.6157], ["O", 0.0486, 0.2573, 0.8714], ["Al", 0.7148, 0.8666, 0.6707], ["O", 0.0436, 0.4975, 0.8499], ["Al", 0.7601, 0.4532, 0.5164], ["Ta", 0.3051, 0.9538, 0.3378], ["O", 0.827, 0.3716, 0.4798], ["O", 0.6673, 0.9864, 0.652], ["Ta", 0.2599, 0.6552, 0.5731], ["O", 0.4741, 0.3959, 0.3533], ["Ta", 0.8977, 0.102, 0.8533], ["O", 0.3102, 0.9596, 0.6612], ["O", 0.8142, 0.9355, 0.7196], ["O", 0.9524, 0.5128, 0.3642], ["Al", 0.6675, 0.6732, 0.6023], ["O", 0.735, 0.493, 0.3191], ["O", 0.5953, 0.3383, 0.5353], ["Ta", 0.0466, 0.1911, 0.6035], ["Al", 0.528, 0.6259, 0.5138], ["O", 0.5354, 0.155, 0.8432], ["O", 0.3031, 0.5647, 0.4162], ["O", 0.6571, 0.2224, 0.3565], ["O", 0.0829, 0.9524, 0.7405], ["O", 0.3244, 0.8393, 0.545], ["O", 0.9293, 0.2361, 0.6389], ["Al", 0.236, 0.1254, 0.7432], ["Al", 0.792, 0.9248, 0.5245], ["O", 0.7937, 0.9529, 0.8955], ["O", 0.5958, 0.213, 0.665], ["N", 0.0003, 0.7706, 0.6491], ["O", 0.9458, 0.0264, 0.8064], ["O", 0.6171, 0.4484, 0.6993], ["O", 0.2568, 0.6979, 0.8061], ["O", 0.8095, 0.8363, 0.6267], ["Ta", 0.9951, 0.9209, 0.6088], ["Al", 0.5775, 0.0819, 0.3207], ["Ta", 0.631, 0.1304, 0.7899], ["Ta", 0.0549, 0.5988, 0.7969], ["O", 0.3208, 0.1768, 0.519], ["Al", 0.1502, 0.881, 0.78], ["Al", 0.4414, 0.3655, 0.6817], ["O", 0.6843, 0.0569, 0.2787], ["O", 0.2263, 0.9175, 0.4687], ["O", 0.1302, 0.4889, 0.5493], ["O", 0.7055, 0.1853, 0.583], ["Ta", 0.0811, 0.6428, 0.3232], ["N", 0.7508, 0.438, 0.2132], ["O", 0.8448, 0.4317, 0.6606], ["O", 0.5881, 0.6957, 0.658], ["O", 0.8535, 0.3196, 0.2927], ["Ta", 0.4285, 0.2386, 0.8258], ["O", 0.1436, 0.8354, 0.3058], ["O", 0.5013, 0.6641, 0.7997], ["O", 0.5894, 0.6675, 0.891], ["O", 0.5843, 0.2722, 0.7673], ["O", 0.7832, 0.156, 0.8274], ["O", 0.7367, 0.6864, 0.3759], ["O", 0.8596, 0.8924, 0.4729], ["O", 0.1103, 0.1822, 0.733], ["O", 0.0875, 0.3705, 0.4646], ["O", 0.4282, 0.066, 0.2919], ["Al", 0.7917, 0.3785, 0.3405], ["H", 0.6647, 0.9653, 0.2744], ["H", 0.0183, 0.1107, 0.2631], ["H", 0.6631, 0.3667, 0.1986], ["H", 0.988, 0.8089, 0.2182], ["H", 0.6565, 0.7609, 0.8832], ["H", 0.8088, 0.9363, 0.9286], ["H", 0.5464, 0.6685, 0.9215], ["H", 0.2839, 0.2468, 0.8929]]}, "definitions": "The barrier for holes is the channel's valence edge less the insulator's, and that for electrons is the insulator's conduction edge less the channel's. By our own rule, the glass's valence edge passes over one filled level for every 20 anions, which in oxides usually puts it 0.2 to 0.7 eV under the highest, and with nitrogen can put it further. Its conduction edge passes over up to as many empty levels that are spread over fewer than ten atoms.", "run_times": ["r²SCAN and HSE06 on the channel in our DFT code, 2 runs (3 to 12 atoms): 10 to 58 s each on 16 vCPUs (AMD EPYC).", "melt, quench and vibrations of the glass with PET-MAD, 6 runs (110 atoms): 1,590 to 1,681 s each on 4 vCPUs (AMD EPYC).", "r²SCAN relaxation of the glass in our DFT code, 6 runs (110 atoms): 153 to 321 s each on 16 vCPUs (AMD EPYC, Intel Xeon).", "levels of the glass in our DFT code, once with HSE06 and twice with dielectric-dependent PBE0, 6 runs (110 atoms): 190 to 351 s each on 16 vCPUs (AMD EPYC).", "melt and quench of the film with PET-MAD, 16 runs (140 atoms): 858 to 1,289 s each on 4 vCPUs (Intel Xeon).", "relaxation of the sheet on the film with PET-MAD and D3, 16 runs (176 atoms): 309 to 745 s each on 4 vCPUs (AMD EPYC, Intel Xeon).", "r²SCAN+rVV10 relaxation of the stack in our DFT code, 16 runs (176 atoms): 89 to 219 s each on 16 vCPUs (AMD EPYC, Intel Xeon)."]}